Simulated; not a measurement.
{"property": "capture of carriers at a defect's level", "host": "3C-SiC", "formula": "SiC", "space_group": "F-43m", "defect": "W on a site of Si", "symbol": "W_Si", "level": "(+2/+1)", "series": ["Capture at the levels of W_Si in 3C-SiC", "Capture at the (+2/+1) level of W_Si in 3C-SiC, alone and with a neighbouring defect", "Capture at the (+2/+1) level of defects on a site of Si in 3C-SiC", "Capture at the (+2/+1) level of W on a group-IV site, in several hosts"], "method": "Every value is calculated by DFT, and not measured, in our plane-wave PAW DFT code. Each is under its method's name: the screened hybrid HSE06; DD-r²SCAN, which is r²SCAN with a share of 1/ε∞ = 0.153 of unscreened exact exchange; the middle-range hybrid HISS; or plain r²SCAN, whose gap is too narrow. The cell has 216 sites, on r²SCAN's lattice, with a shifted 2×2×2 k-mesh and smooth cutoffs centred on 390 eV (HSE06, DD-r²SCAN, HISS and r²SCAN). Each charge's start came from a search of many sites, shapes and spins in r²SCAN and HSE06. HSE06 relaxed those starts. To find two states that a downhill path joins, one charge's structure is then given the other charge and relaxed. Each method relaxed both states at those spins, and followed each along the line through the minima, with closed shells kept unpolarised. Lower electronic states were searched for at both minima's structures, and not at the other points. The points take a looser SCF tolerance than the default, which moved a test's energy by under 0.2 meV. Where the carrier leaves its orbital on the defect, the difference of the two curves is extended as a straight line. Levels have Kumagai and Oba's correction (Phys. Rev. B 89, 195205), and count from that method's own band edges. The ions beyond the cell are added, as a second vibration that a point charge displaces, to the relaxation energies, Huang–Rhys factors, light, barriers and cross-sections. Cross-sections follow Alkauskas, Yan and Van de Walle (Phys. Rev. B 90, 075202), on each method's anharmonic curves. All take HSE06's electron–phonon coupling with the bands within 26 meV of the edge, uncorrected for the cell's charge, and a point charge's Sommerfeld factor at HSE06's harmonic mean mass. That analysis is by our own code. There is no spin–orbit coupling, dispersion term, vibrational entropy or narrowing of the gap by vibrations.", "lab_check": {"result": "This kind missed most of the marks that were set before it was compared with measurements. Only its levels passed. The figures are HSE06's, mostly for Si, Ge and GaN, and no gate oxide or silicon nitride was checked.", "levels": "Passed in HSE06 and DD-r²SCAN, and missed in the other two. 55 of 57 were found, and missed by 0.13 eV on average (10% of the gap), and by up to 0.67. DD-r²SCAN's missed by 0.13, HISS's by 0.18 and r²SCAN's by 0.28. Differences within a host missed by 0.14 eV, which is 90% of their mean size, though those over 0.2 eV had the right sign in 93% of pairs. The only three in oxides (Ga₂O₃ and ZnO) were all about 0.4 eV too shallow (34 to 71% of their depth). HSE06's gaps of GaN and AlN are 8% too narrow, and the other hybrids' 5 to 16% too wide. Oxides' gaps may be further off.", "relaxation_energies": "Missed. 20 were too large by 0.17 eV on average (53% of the measured mean), as an offset and not a factor, and the other hybrids' were larger still. In GaN about 0.07 eV of that comes from how the measured ones are defined. Changes within a host were good to 28%, and those over 0.1 eV had the right sign in 96% of pairs. Ten phonon energies were 37% too low, largely as they leave out the ions beyond the cell.", "light": "Missed. All 16 energies were too low, by 0.45 eV on average (17%; DD-r²SCAN's missed by 12% and HISS's by 11%) and by up to 1.3 in ZnO, though changes over 0.2 eV within a host all had the right sign. Ten widths in GaN were within 11% on average, but their order was unreliable.", "cross_sections": "Missed badly. 30 of 44 got a value. The 16 that release under three times their relaxation energy were off by a median factor of 10, and by up to 10⁵. The other 14 were off by a median factor of about 6,000, and by up to 10¹⁰ or more, nearly all too low, as were all 7 at attractive centres.", "barriers": "Missed. The cross-sections' own had a value for only 11, which missed by 0.02 eV on average, or as much as their size. Of the 16 classical barriers on the curves, 8 were under 0.1 eV, and the rest were 0.12 to 2.3 eV. So a high barrier or a small cross-section here doesn't show that the real capture is slow."}, "known_error": "A random sample, of 69 levels of 25 defects, was repeated in HSE06 in a cell about twice as large, at one k-point. In gaps over 2 eV the levels moved by 0.3% of the gap on average, the relaxation energies by 1.5% of their mean and the barriers by 5% of theirs. In narrower gaps those were 1.3%, 7% and 27%, the last mostly in a few cases. Cross-sections typically moved under twofold, but at worst by over 10⁵ (in Ge). By the later, fuller set of those repeats, about one in nine distances between the minima, and one in seven Huang–Rhys factors, moved by 10% or more. Searching 26 crossings in all coordinates changed their barriers by about 20% of their mean, and lowered 5 by over 0.1 eV. In a small cell, VASP's HSE06 repeated 172 sums of the two relaxation energies to 0.3% of their mean in the wider gaps, and to 0.5% in the narrower. In one more it ended in another electronic state, and was 55% higher. A barrier that rests on an extended curve is rough. Searching 47 defects again, with three times the random moves, found a state that was over 0.1 eV lower at 5 of their 154 stable charges (3%), all in oxides.", "definitions": "Q is the mass-weighted distance along the straight line from the higher charge's minimum (x = 0) to the lower's (x = 1). A charge's relaxation energy is its energy at the other's structure above its own minimum. Its phonon energy is from the cell's curvature along Q about that minimum, and its Huang–Rhys factor counts the phonons in its relaxation. A barrier on the curves is the least classical energy at which the two states meet, with the carrier at its band's edge. Tunnelling or a crossing off the line can make a real activation energy far lower, and a repulsive centre's field adds to it. Marcus's is (released − λ)²/4λ, for the mean relaxation energy λ, where the two are within twofold. A capture is inverted if it releases more than the final charge's relaxation energy. Light's energies are vertical ones, between the level and that band's edge. They're given where they lie in the gap and both charges keep the carrier on the defect, and don't show that it glows. A width is at half height, for a Gaussian. It takes one vibration along the line for all those in the cell, and so is narrower than they would give wherever soft and stiff ones both take part. A cross-section is for direct capture by many phonons alone, into one final structure, and is the coefficient over √(3kT/m), with the density-of-states mass. It leaves out capture through excited or hydrogen-like states, other vibrations, Auger capture and light, so a real one can be far larger. The carrier is taken to be in its band, though many oxides trap holes by themselves. A host's atom between the sites, with an empty site beside it, has sometimes just swung aside by about 1 Å, with its bonds whole. A small v is a vacancy.", "band_gap_eV": {"HSE06": 2.23, "DD-r²SCAN": 2.6, "HISS": 2.75, "r²SCAN": 1.72}, "level_above_valence_band_eV": {"HSE06": 1.1, "DD-r²SCAN": 1.21, "HISS": 1.24, "r²SCAN": 0.82}, "distance_between_the_minima_u½Å": {"HSE06": 0.59, "DD-r²SCAN": 0.59, "HISS": 0.61, "r²SCAN": 0.56}, "longest_move_of_an_atom_Å": {"HSE06": 0.05, "DD-r²SCAN": 0.05, "HISS": 0.05, "r²SCAN": 0.04}, "part_of_each_relaxation_energy_from_ions_beyond_the_cell_eV": 0.08, "states": [{"charge": 2, "net_spin_μB": 0, "structure_in_HSE06": "One W lies on a 4-fold site of Si, with 4 C at 1.95 Å.", "relaxation_energy_eV": {"HSE06": 0.33, "DD-r²SCAN": 0.33, "HISS": 0.37, "r²SCAN": 0.3}, "phonon_energy_meV": {"HSE06": 78, "DD-r²SCAN": 79, "HISS": 81, "r²SCAN": 77}, "Huang_Rhys_factor": {"HSE06": 3.8, "DD-r²SCAN": 3.9, "HISS": 4.2, "r²SCAN": 3.5}}, {"charge": 1, "net_spin_μB": 1, "structure_in_HSE06": "One W lies on a 4-fold site of Si, with 4 C at 1.99 Å.", "relaxation_energy_eV": {"HSE06": 0.32, "DD-r²SCAN": 0.33, "HISS": 0.37, "r²SCAN": 0.29}, "phonon_energy_meV": {"HSE06": 77, "DD-r²SCAN": 78, "HISS": 80, "r²SCAN": 76}, "Huang_Rhys_factor": {"HSE06": 3.8, "DD-r²SCAN": 3.9, "HISS": 4.2, "r²SCAN": 3.5}}], "electron_capture": {"reaction": "W_Si(+2) + e⁻ → W_Si(+1)", "centre": "attractive", "energy_released_eV": {"HSE06": 1.12, "DD-r²SCAN": 1.39, "HISS": 1.51, "r²SCAN": 0.9}, "barrier_rests_on_an_extended_curve_in": "HSE06, DD-r²SCAN, HISS and r²SCAN", "Marcus's_barrier_eV": {"HSE06": 0.49, "DD-r²SCAN": 0.85, "HISS": 0.89, "r²SCAN": 0.31}, "emitted_light_eV": {"HSE06": 0.8, "DD-r²SCAN": 1.06, "HISS": 1.15, "r²SCAN": 0.61}, "its_width_at_0_K_eV": {"HSE06": 0.39, "DD-r²SCAN": 0.4, "HISS": 0.42, "r²SCAN": 0.38}, "absorbed_light_that_frees_the_carrier_eV": {"HSE06": 1.45, "DD-r²SCAN": 1.73, "HISS": 1.88, "r²SCAN": 1.2}, "doubts_on_the_cross_section": "In HSE06 the capture releases over three times its relaxation energy, where one vibration gives far too little, and other routes usually take over. The coupling along the line is very weak, as it is where symmetry forbids it, so other vibrations, or a band just past the edge, may carry the capture. An attractive centre often captures much faster through its hydrogen-like states.", "direct_multiphonon_cross_section_at_300_K_cm²": {"HSE06": 1.6e-21, "DD-r²SCAN": 4.3e-23, "HISS": 2.5e-23, "r²SCAN": 1.1e-20}, "its_range_among_the_hybrids_in_decades": 1.8, "in_HSE06": {"coupling_eV_per_u½Å": 0.0002, "coupling_taken_at": "W_Si(+1)", "Sommerfeld_factor_at_300_K": 18.0, "coefficient_at_300_K_cm³_per_s": 3.3e-14, "cross_section_cm²": {"150 K": 2.5e-21, "450 K": 1.6e-21}, "its_activation_energy_near_300_K_eV": -0.01}}, "hole_capture": {"reaction": "W_Si(+1) + h⁺ → W_Si(+2)", "centre": "repulsive", "energy_released_eV": {"HSE06": 1.1, "DD-r²SCAN": 1.21, "HISS": 1.24, "r²SCAN": 0.82}, "Marcus's_barrier_eV": {"HSE06": 0.47, "DD-r²SCAN": 0.57, "HISS": 0.52, "r²SCAN": 0.23}, "emitted_light_eV": {"HSE06": 0.78, "DD-r²SCAN": 0.87, "HISS": 0.87, "r²SCAN": 0.52}, "its_width_at_0_K_eV": {"HSE06": 0.4, "DD-r²SCAN": 0.41, "HISS": 0.43, "r²SCAN": 0.38}, "absorbed_light_that_frees_the_carrier_eV": {"HSE06": 1.43, "DD-r²SCAN": 1.54, "HISS": 1.61, "r²SCAN": 1.11}, "doubts_on_the_cross_section": "In HSE06 the capture releases over three times its relaxation energy, where one vibration gives far too little, and other routes usually take over. The coupling along the line is very weak, as it is where symmetry forbids it, so other vibrations, or a band just past the edge, may carry the capture.", "direct_multiphonon_cross_section_at_300_K_cm²": {"HSE06": 3.1e-24, "DD-r²SCAN": 1e-24, "HISS": 1.7e-24, "r²SCAN": 4.1e-23}, "its_range_among_the_hybrids_in_decades": 0.5, "in_HSE06": {"coupling_eV_per_u½Å": 0.0002, "coupling_taken_at": "W_Si(+2)", "Sommerfeld_factor_at_300_K": 0.0067, "coefficient_at_300_K_cm³_per_s": 2.8e-17, "cross_section_cm²": {"150 K": "under 1e-24", "450 K": 9.3e-24}, "its_activation_energy_near_300_K_eV": 0.07}}, "agreement_between_methods": {"the_level_lies": {"in the gap's lower half": "HSE06, DD-r²SCAN, HISS and r²SCAN"}, "the_lower_barrier_on_the_curves_is": {"neither, within 0.05 eV or both too high": "HSE06", "the hole's": "DD-r²SCAN, HISS and r²SCAN"}, "the_electron's_capture_is": {"inverted": "HSE06, DD-r²SCAN, HISS and r²SCAN"}, "the_hole's_capture_is": {"inverted": "HSE06, DD-r²SCAN, HISS and r²SCAN"}, "range_of_λ_among_the_hybrids_as_percent_of_its_mean": 13}, "atoms_in_HSE06": {"orbital_that_takes_the_carrier": "By Löwdin's projections at x = 0.5 and one k-point, which can make like atoms differ, it has 64% on W1 (mostly d), and 2% on the half of the atoms that is furthest from the defect.", "bonds_and_near_distances_that_change_most_Å_from_+2_to_+1": ["C1–W1 1.948 → 1.987", "C2–W1 1.948 → 1.987", "C3–W1 1.949 → 1.987", "C4–W1 1.949 → 1.987", "Si1–C1 1.933 → 1.896", "Si2–C2 1.933 → 1.896"], "columns": "atom | place at x = 0, in Å from the defect's middle | move to x = 1, in Å | moments at x = 0 and 1, in μB | Bader charges likewise", "nearest_atoms": ["W1 | 0.00 0.00 0.00 | 0.00 0.00 0.00 | 0.00 0.69 | 2.02 1.83", "C1 | 1.12 -1.12 -1.12 | 0.04 -0.01 -0.01 | 0.00 0.02 | -2.34 -2.44", "C2 | -1.12 -1.12 1.12 | -0.04 -0.01 0.01 | 0.00 0.02 | -2.34 -2.44", "C3 | 1.12 1.12 1.12 | 0.04 0.01 0.01 | 0.00 0.02 | -2.34 -2.44", "C4 | -1.12 1.12 -1.12 | -0.04 0.01 -0.01 | 0.00 0.02 | -2.34 -2.44", "Si1 | 2.22 0.03 -2.22 | 0.00 -0.01 0.01 | 0.00 0.02 | 2.85 2.85", "Si2 | -2.22 -2.22 -0.03 | 0.00 0.01 0.01 | 0.00 0.02 | 2.85 2.85"]}, "curves_in_HSE06": {"columns": "x | Q in u½Å | the cell's energy in eV above its own minimum, of W_Si(+2) | of W_Si(+1). Brackets mark a point that the curve leaves out, as one charge's electrons are changing their state there or before it, and a dash one that wasn't obtained.", "points": ["-3.18 | -1.86 | 2.604 | –", "-2.34 | -1.37 | 1.403 | –", "-1.54 | -0.90 | 0.603 | –", "-0.75 | -0.44 | 0.142 | (0.676)", "0.00 | 0.00 | 0.000 | 0.243", "0.25 | 0.15 | 0.016 | 0.137", "0.50 | 0.29 | 0.062 | 0.061", "0.75 | 0.44 | 0.139 | 0.015", "1.00 | 0.59 | 0.247 | 0.000", "1.76 | 1.03 | 0.758 | 0.140", "2.57 | 1.50 | 1.603 | 0.600", "3.40 | 1.99 | 2.776 | 1.400", "4.26 | 2.50 | 4.333 | 2.600"]}, "host_crystal": {"primitive_cell_Å": ["2.1783 -2.1783 0.0000", "-2.1783 0.0000 -2.1783", "2.1783 2.1783 0.0000"], "supercell_matrix": [[-3, 0, 3], [-3, 0, -3], [-3, -6, -3]], "nearest_image_Å": 13.1, "means_over_directions_in_r²SCAN": {"optical_permittivity": 6.55, "static_permittivity": 9.86, "mean_longitudinal_optical_phonon_meV": 121}, "masses_of_one_band_and_valley_in_HSE06": {"electron": {"density_of_states": 0.32, "harmonic_mean": 0.28}, "hole": {"density_of_states": 1.7, "harmonic_mean": 0.46}}}, "run_times": ["HSE06 relaxation and search for lower electronic states in our DFT code, 3 runs (216 atoms): 29 to 56 s each on one H100.", "HSE06 in our DFT code: both charges' relaxations, the points of both curves, and the searches for lower electronic states (216 atoms): 315 s on one H100.", "HSE06 relaxation of the perfect supercell, and band edges in the primitive cell, in our DFT code (216 atoms): 14 s on one H200.", "HSE06 electron–phonon couplings with the band edges in our DFT code (216 atoms): 170 s on one H100.", "DD-r²SCAN in our DFT code: both charges' relaxations, the points of both curves, and the searches for lower electronic states (216 atoms): 335 s on one H100.", "DD-r²SCAN relaxation of the perfect supercell, and band edges in the primitive cell, in our DFT code (216 atoms): 19 s on one H200.", "HISS in our DFT code: both charges' relaxations, the points of both curves, and the searches for lower electronic states (216 atoms): 386 s on one H100.", "HISS relaxation of the perfect supercell, and band edges in the primitive cell, in our DFT code (216 atoms): 27 s on one H200.", "r²SCAN in our DFT code: both charges' relaxations, the points of both curves, and the searches for lower electronic states (216 atoms): 1,402 s on 32 vCPUs (AMD EPYC 9755).", "r²SCAN relaxation of the perfect supercell, and band edges in the primitive cell, in our DFT code (216 atoms): 22 s on 32 vCPUs (AMD EPYC)."]}